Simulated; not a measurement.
{"formula": "SiO2", "space_group": "C2/m", "property": "effective masses", "method": {"name": "r²SCAN without spin–orbit coupling or phonons, as the bare bands' conductivity masses, averaged over each edge's carriers at 300 K", "program": "The DFT code and BoltzTraP2 26.3.1", "known_error": "We have no test on bands as narrow as its holes', whose masses depend strongly on the functional, and whose real carriers often hop as small polarons, while in our tests the electrons' masses of 12 semiconductors were 8% off HSE06's."}, "notes": ["A carrier's mass is the harmonic mean over directions.", "The distance to the next band is the least at one k-point, among the states within 0.1 eV of the edge.", "A density-of-states mass gives the effective density of states at 300 K, and can lie under the conductivity mass where a band isn't parabolic.", "The remaining notes are on the crystal's structure and ground state.", "A real form can lie above another if it is made at high pressure or temperature. DFT can also misrank two forms, as r²SCAN puts rutile above anatase, and hcp Co above bcc.", "The gap in r²SCAN is typically 20 to 30% too narrow, by our tests."], "caution": "The crystal's structure or ground state is in some doubt; see the notes after the results.", "values": {"electron_mass_mₑ": 0.68, "electron_masses_by_direction_mₑ": {"along c": 0.6, "normal to the bc plane": 0.69, "along b": 0.79}, "electron_density_of_states_mass_mₑ": 0.68, "effective_density_of_conduction_states_at_300_K_per_cm3": 1.4e+19, "conduction_bottom_at": "Γ", "distance_to_the_next_conduction_band_eV": 1.11, "hole_mass_mₑ": 32, "hole_masses_by_direction_mₑ": {"along b": 23, "at 4° from c": 37, "at 4° from the normal to the bc plane": 41}, "hole_density_of_states_mass_mₑ": 14, "effective_density_of_valence_states_at_300_K_per_cm3": 1.2e+21, "valence_top_at": "Γ", "distance_to_the_next_valence_band_eV": 0.0}, "measured": ["Measured on SiO2 (amorphous): electron mass 0.5 m_e (film, tunnelling effective mass, thermally grown thin oxide, Fowler-Nordheim tunnelling)."], "structure": {"cell": {"a": 18.711, "b": 13.549, "c": 7.631, "beta": 101.29}, "sites": [["Si", "8j", 0.0147, 0.1123, 0.8006], ["Si", "8j", 0.1449, 0.1151, 0.3991], ["Si", "8j", 0.1625, 0.2044, 0.7686], ["Si", "8j", 0.246, 0.114, 0.1211], ["O", "4g", 0, 0.1232, 0], ["O", "4i", 0.0401, 0, 0.7704], ["O", "4i", 0.1576, 0, 0.4491], ["O", "4i", 0.2695, 0, 0.1503], ["O", "8j", 0.0589, 0.1379, 0.3404], ["O", "8j", 0.0774, 0.1877, 0.7714], ["O", "8j", 0.1778, 0.1803, 0.5722], ["O", "8j", 0.1827, 0.3184, 0.8162], ["O", "8j", 0.185, 0.1423, 0.2366], ["O", "8j", 0.2123, 0.1328, 0.9125]], "relaxed_in": "r²SCAN", "starting_structure": "a measured one from the Crystallography Open Database"}, "ground_state": {"method": "r²SCAN", "program": "dft", "energy_above_hull_meV_per_atom": 20, "magnetic_order": "none"}, "notes_on_the_results": {"notes": ["The remaining notes are on the crystal's structure and ground state.", "The crystal lies 20 meV per atom above another structure of this formula, a measured one (COD 9005017) in space group P3_221."]}, "run_times": {"this_property": ["r²SCAN single point with band energies, 5 runs (48 atoms, 12 k-points): from 23 s (bands at 24 k-points) to 99 s (bands at 320 k-points) on 16 vCPUs, summing to 5.2 min.", "BoltzTraP2, band interpolation and Boltzmann transport (48 atoms, 14 bands, 171 irreducible k-points): 5 s on 4 vCPUs (Intel Xeon).", "Together these used 83 vCPU-minutes."]}}